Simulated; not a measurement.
{"formula": "Yb2GaAsO6", "space_group": "C2/m", "property": "band gap", "method": {"name": "HSE06, without phonons or spin–orbit coupling", "program": "dft", "known_error": "We have no test on such magnets, and in our tests on 44 magnetic insulators of 3d metals HSE06 missed the measured gap by 0.7 eV on average."}, "notes": ["HSE06's band edges were sought on its k-mesh, at points where the ground state's bands lie at or near their edges, and where its own levels pointed to a narrower gap. So a place that symmetry doesn't fix is usually taken from those bands, and is only rough.", "HSE06 with spin–orbit coupling isn't set up here for magnets.", "Spin–orbit coupling, which is left out, splits a partly filled f shell, and may change this gap markedly.", "Coordinates of k are in the reciprocal axes of the conventional cell.", "The remaining notes are on the crystal's structure and ground state.", "r²SCAN binds trivalent Yb too weakly, by about 0.6 eV for each Yb atom beyond its usual error, and divalent YbCl₂ by 0.4, in our tests against measurement. It also puts Yb's filled 4f levels too high, which narrows the gap of a compound of divalent Yb or closes it.", "r²SCAN can give a metal moments that are too large, or that the real one lacks, and can choose the wrong order."], "caution": "The crystal's structure or ground state is in some doubt; see the notes after the results.", "values": {"band_gap_eV": 0.15, "gap_type": "indirect", "valence_top_at": "zone-boundary point k = (1, 0, 0)", "conduction_bottom_at": "near k = (0.4, 0, 0)", "least_direct_gap_eV": 0.39, "least_direct_gap_at": "near k = (0.59, 0.02, 0.06)", "band_gap_with_spin_orbit_eV": null, "sizes_of_the_largest_moments_within_atomic_spheres_μB": {"Yb": 0.27}}, "structure": {"cell": {"a": 9.35, "b": 5.38, "c": 5.421, "beta": 125.18}, "sites": [["Yb", "4i", 0.2496, 0, 0.7332], ["Ga", "2a", 0, 0, 0], ["As", "2d", 0, 0.5, 0.5], ["O", "4i", 0.2557, 0, 0.1634], ["O", "8j", 0.0522, 0.2523, 0.3074]], "relaxed_in": "r²SCAN", "starting_structure": "a calculated one from the Alexandria database"}, "ground_state": {"method": "r²SCAN", "program": "dft", "energy_above_hull_meV_per_atom": 248, "band_gap_eV": 0.0, "band_gap_with_spin_orbit_eV": 0.0, "magnetic_order": "antiferromagnetic"}, "notes_on_the_results": {"notes": ["The remaining notes are on the crystal's structure and ground state.", "The crystal's relaxation began in space group I4/m with 10 atoms in the primitive cell, and didn't keep that symmetry.", "With an open 4f shell on Yb, the crystal may really have a gap: in our tests r²SCAN left none in NaYbS₂, to which HSE06 gave 2.2 eV.", "Spin–orbit coupling takes the ground state's largest spin moment from 0.35 to 0.22 μB."]}, "run_times": {"this_property": ["HSE06 single point with band energies, 4 runs (10 atoms, 5×5×5 k-mesh, spin-polarised): from 46 min to 95 min (both of those: bands at 15 k-points) on 16 vCPUs (AMD EPYC), summing to 5.2 h."]}}